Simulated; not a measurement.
{"formula": "CaPd8Ga4", "space_group": "I4/mmm", "property": "orbital make-up of the electronic states", "method": {"name": "r²SCAN, with Löwdin's projections of the states", "program": "our DFT code", "known_error": "In our tests on 61 crystals, our DFT code and VASP agreed within 0.05 eV on a centre and 1 point on a share nine times in ten, but another choice of orbitals often changes a share by 10 to 60% of itself, and typically moves a centre by 0.1 eV, or by 0.3 for an early metal's d and 0.7 for a metal's p."}, "notes": ["Our DFT code projects the states on free atoms' orbitals, made orthogonal by Löwdin's method, and our own script averages over energy, so counts and shares are approximate.", "A shell's centre is the mean energy of the middle 80% of its filled states, over all its element's atoms, and its marks are the means around their 10% and 90% points. Its count includes its share of the bonds, so a formally empty shell has one too.", "Energies are from the Fermi level, and states are counted down to −12 eV, or −17 for Ga 4s and Ga 4p. A shell may have gaps between its marks, so its centre is a mean and needn't be a level. Weight in a distant band can pull a mark far out, and the centre too.", "Densities of states are of both spins, and are converged to about 5%, except beside narrow peaks and in dips. Those at the Fermi level are averaged over about 0.1 eV, so beside a steep edge they take in its tail.", "The rest of the states lies in shells that aren't named, such as most elements' outer s, or in no orbital, as between the atoms. Most metals' empty p shells aren't projected on, so their neighbours' counts and shares take in part of that weight.", "The empty d shell of Ca is projected on for the shares, and not for the counts.", "The d shell of Ca is wide enough to take in part of the neighbours' states, so its weight at the Fermi level can be too high."], "structure": {"cell": {"a": 8.783, "c": 5.316}, "sites": [["Ca", "2a", 0, 0, 0], ["Pd", "8i", 0.3395, 0, 0], ["Pd", "8j", 0.2772, 0.5, 0], ["Ga", "8f", 0.25, 0.25, 0.25]], "relaxed_in": "r²SCAN", "starting_structure": "a calculated one from the Alexandria database"}, "values": {"filled_shells": {"Pd 4d": {"electrons_per_atom": 9.4, "centre_eV": -3.02, "lower_mark_eV": -4.7, "upper_mark_eV": -1.4}, "Ga 4s": {"electrons_per_atom": 1.1, "centre_eV": -7.38, "lower_mark_eV": -9.6, "upper_mark_eV": -2.1}, "Ga 4p": {"electrons_per_atom": 2.2, "centre_eV": -3.96, "lower_mark_eV": -7.4, "upper_mark_eV": -0.7}}, "states_at_the_fermi_level_per_eV_per_atom": 0.31, "mean_states_per_eV_per_atom_in_ranges_from_the_fermi_level": {"−1.5 to 0 eV": 0.58, "−0.3 to 0 eV": 0.32, "0 to 0.3 eV": 0.33, "0 to 1.5 eV": 0.35}, "shares_at_the_fermi_level_percent": {"Pd 4d": 43, "Ga 4p": 34, "Ga 4s": 4, "Ca 3d": 4, "the rest": 14}, "states_at_the_fermi_level_per_eV_per_atom_of_its_element": {"Ca 3d": 0.16, "Pd 4d": 0.22, "Ga 4s": 0.045, "Ga 4p": 0.34}}, "ground_state": {"method": "r²SCAN", "program": "our DFT code", "energy_above_hull_meV_per_atom": 64, "magnetic_order": "none"}, "notes_on_the_results": {"notes": ["Within 1.5 eV of the Fermi level the density of states, per eV and atom and averaged over about 0.1 eV, is highest (1.31) at the lower end of that range. Within 1.5 eV of the Fermi level it is lowest (0.31) at the Fermi level."]}, "run_times": {"this_property": ["Our DFT code, r²SCAN single point with density of states, 2 runs (13 atoms, 8×8×8 k-mesh, 15×15×15 k-mesh for the density of states): 45 to 68 s each on 16 vCPUs (Intel Xeon).", "Of these, the runs added for the analysis of the shells (methods run: r²SCAN) used 12 vCPU-minutes.", "Of these, the runs added for the analysis of the Fermi level (methods run: r²SCAN) used 18 vCPU-minutes.", "A calculation may also rest on runs that weren't added for it."]}}